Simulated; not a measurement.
{"formula": "CrMoSiO6", "space_group": "P4_2nm", "property": "electric field gradients and quadrupole couplings", "method": {"name": "r²SCAN+U (U = 1 eV on Cr and 2.7 eV on Mo)", "program": "dft", "known_error": "In our tests on 74 crystals, none a known magnet or with a U, 83 quadrupole couplings lay typically 10% from the measured ones, but small ones can be far off, and in four salts with nearly degenerate d orbitals Fe's Mössbauer splittings were mostly 1.6 to 3 times too large."}, "notes": ["The gradients are for atoms at rest. Vzz is the tensor's principal value of largest size. A coupling is the size of eQVzz/h, for the isotope's tabulated quadrupole moment Q (Stone, IAEA, INDC(NDS)-0833, 2021). A site's number counts its element's sites in the structure's order.", "The gradients are those of the magnetic state, whose order, uneven filling of the orbitals or slight distortion can give a site a gradient or an asymmetry that the structure's symmetry forbids. Where it makes a site's atoms differ, the largest is given. An NQR line leaves out the hyperfine field of that order, which would split it.", "The remaining notes are on the crystal's structure and ground state.", "The gap in r²SCAN+U may be too narrow, but a U on Mo or W can also open a gap in a crystal that is really a metal.", "r²SCAN+U can choose the wrong magnetic order, or give one to a crystal that really has none."], "caution": "Some of these results are doubtful; see the notes after them.", "values": {"sites": {"Cr": {"Vzz_1e21_V_per_m2": -1.85, "asymmetry": 0.28, "isotope": "53Cr", "quadrupole_coupling_size_MHz": 6.69, "highest_NQR_line_MHz": 3.39}, "Mo": {"Vzz_1e21_V_per_m2": 11.6, "asymmetry": 0.4, "isotope": "95Mo", "quadrupole_coupling_size_MHz": 6.15, "highest_NQR_line_MHz": 1.79}, "Si": {"Vzz_1e21_V_per_m2": 0.7, "asymmetry": 0.32}, "O1": {"Vzz_1e21_V_per_m2": -4.13, "asymmetry": 0.57, "Vzz_axis": "at right angles to c", "isotope": "17O", "quadrupole_coupling_size_MHz": 2.56, "highest_NQR_line_MHz": 0.725}, "O2": {"Vzz_1e21_V_per_m2": -5.65, "asymmetry": 0.48, "Vzz_axis": "at right angles to c", "isotope": "17O", "quadrupole_coupling_size_MHz": 3.5, "highest_NQR_line_MHz": 1.01}, "O3": {"Vzz_1e21_V_per_m2": -6.24, "asymmetry": 0.96, "Vzz_axis": "at right angles to c", "isotope": "17O", "quadrupole_coupling_size_MHz": 3.87, "highest_NQR_line_MHz": 1.03}}}, "structure": {"cell": {"a": 4.44, "c": 8.721}, "sites": [["Cr", "2a", 0, 0, 0], ["Mo", "2a", 0, 0, 0.3297], ["Si", "2a", 0, 0, 0.6632], ["O", "4c", 0.1881, 0.1881, 0.5087], ["O", "4c", 0.1908, 0.1908, 0.816], ["O", "4c", 0.2159, 0.2159, 0.1623]], "relaxed_in": "r²SCAN+U (U = 1 eV on Cr and 2.7 eV on Mo)", "starting_structure": "a calculated one from the Alexandria database"}, "ground_state": {"method": "r²SCAN+U", "program": "dft", "energy_above_hull_meV_per_atom": 70, "magnetic_order": "antiferromagnetic"}, "notes_on_the_results": {"notes": ["By Löwdin's projections, O1's p orbital along the axis of Vzz holds 1.72 electrons, and the two across it 1.64 each on average; O2's p orbital along the axis of Vzz holds 1.75 electrons, and the two across it 1.63 each on average; O3's p orbital along the axis of Vzz holds 1.76 electrons, and the two across it 1.63 each on average. These counts move charge from anions to cations, so they compare only between sites with like neighbours, and to about 0.03 electron. In our tests an imbalance of under 0.2 electron followed the gradient poorly.", "Where the asymmetry is near 1, Vzz's sign and axis say little.", "The remaining notes are on the crystal's structure and ground state.", "The electrons with a U may settle in several states, and this is the lowest that a search found in this cell."]}, "run_times": {"this_property": ["r²SCAN+U single point with electric field gradients (18 atoms, 216 k-points, spin-polarised): 25 s on 16 vCPUs (AMD EPYC).", "r²SCAN+U single point (18 atoms, 216 k-points, spin-polarised): 36 s on 16 vCPUs (AMD EPYC).", "Together these used 16 vCPU-minutes."]}}